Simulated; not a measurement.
{"formula": "Y4PdC2", "space_group": "Cmcm", "property": "electric field gradients and quadrupole couplings", "method": {"name": "r²SCAN", "program": "our DFT code", "known_error": "In our tests on 74 crystals, none a known magnet or with a U, 83 quadrupole couplings lay typically 10% from the measured ones, but small ones can be far off, and in four salts with nearly degenerate d orbitals Fe's Mössbauer splittings were mostly 1.6 to 3 times too large."}, "notes": ["The gradients are for atoms at rest. Vzz is the tensor's principal value of largest size. A coupling is the size of eQVzz/h, for the isotope's tabulated quadrupole moment Q (Stone, IAEA, INDC(NDS)-0833, 2021). A site's number counts its element's sites in the structure's order.", "The gradient at Pd is what is left of large parts that cancel. In our repeats of gradients over 0.3 × 10²¹ V/m² that passed our other checks, our DFT code's and VASP's sizes differed by over a quarter at 3 of 36 sites of Pd and 12 of 55 of Pt.", "The gradients are those of the magnetic state, whose order, uneven filling of the orbitals or slight distortion can give a site a gradient or an asymmetry that the structure's symmetry forbids. Where it makes a site's atoms differ, the largest is given. An NQR line leaves out the hyperfine field of that order, which would split it."], "caution": "Some of these results are doubtful; see the notes after them.", "structure": {"cell": {"a": 3.686, "b": 12.134, "c": 12.781}, "sites": [["Y", "4a", 0, 0, 0], ["Y", "4c", 0, 0.4348, 0.25], ["Y", "8f", 0, 0.2658, 0.6063], ["Pd", "4c", 0, 0.1126, 0.25], ["C", "8f", 0, 0.3644, 0.0627]], "relaxed_in": "r²SCAN", "starting_structure": "a calculated one from the Alexandria database"}, "values": {"sites": {"Y1": {"Vzz_1e21_V_per_m2": 18.6, "asymmetry": 0.04}, "Y2": {"Vzz_1e21_V_per_m2": -14.9, "asymmetry": 0.15}, "Y3": {"Vzz_1e21_V_per_m2": 2.48, "asymmetry": 0.92}, "Pd": {"Vzz_1e21_V_per_m2": -5.88, "asymmetry": 0.04, "Vzz_axis": "along c", "isotope": "105Pd", "quadrupole_coupling_size_MHz": 93.8, "highest_NQR_line_MHz": 28.1}, "C": {"Vzz_1e21_V_per_m2": 0.38, "asymmetry": 0.82}}}, "ground_state": {"method": "r²SCAN", "program": "our DFT code", "energy_above_hull_meV_per_atom": 79, "magnetic_order": "ferromagnetic", "kind_of_order_is_decided_in_this_method": false}, "notes_on_the_results": {"notes": ["By Löwdin's projections, Pd's d orbitals hold 9.37 electrons, and dxy + dx²−y² − (dxz + dyz)/2 − dz² is −0.03, with z along the axis of Vzz. These counts move charge from anions to cations, so they compare only between sites with like neighbours, and to about 0.03 electron. A positive imbalance makes Vzz more positive, but uneven p orbitals, which aren't counted, often outweigh it.", "At Y1, Y2, Y3 and C, a coarser mesh of k-points may change the gradient by up to a quarter, or by 0.04 × 10²¹ V/m² where it is small.", "Where the asymmetry is near 1, Vzz's sign and axis say little.", "The remaining notes are on the crystal's structure and ground state.", "The magnetic order is undecided, since a rougher run with opposed spins, which are slight within the atomic spheres, ended near or below parallel spins and wasn't followed up. DFT often gives a metal weak moments that the real one lacks, so this one's may not be real."]}, "run_times": {"this_property": ["Our DFT code, r²SCAN single point with electric field gradients, 2 runs (14 atoms, spin-polarised): 67 s (324 k-points) and 2.4 min (648 k-points) on 16 vCPUs (Intel Xeon).", "Our DFT code, r²SCAN single point (14 atoms, 324 k-points, spin-polarised): 38 s on 16 vCPUs (AMD EPYC).", "Together these used 67 vCPU-minutes."]}}